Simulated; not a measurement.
{"formula": "K2RhAgH6", "space_group": "P-3m1", "property": "effective masses", "method": {"name": "r²SCAN without spin–orbit coupling or phonons, as the bare bands' conductivity masses, averaged over each edge's carriers at 300 K", "program": "The DFT code and BoltzTraP2 26.3.1", "known_error": "We have no test on the edges of a gap that may lie between d levels, whose masses depend strongly on the functional."}, "notes": ["A carrier's mass is the harmonic mean over directions.", "The distance to the next band is the least at one k-point, among the states within 0.1 eV of the edge.", "The remaining notes are on the crystal's structure and ground state.", "The gap in r²SCAN is typically 20 to 30% too narrow, by our tests."], "caution": "Some of these results are doubtful; see the notes after them.", "structure": {"cell": {"a": 5.718, "c": 5.306}, "sites": [["K", "2d", "1/3", "2/3", 0.2126], ["Rh", "1a", 0, 0, 0], ["Ag", "1b", 0, 0, 0.5], ["H", "6i", 0.1385, 0.8615, 0.82]], "relaxed_in": "r²SCAN", "starting_structure": "a calculated one from the Alexandria database"}, "values": {"electron_mass_mₑ": 0.66, "electron_masses_by_direction_mₑ": {"in the ab plane": 0.84, "along c": 0.47}, "electron_density_of_states_mass_mₑ": 1.5, "effective_density_of_conduction_states_at_300_K_per_cm3": 4.5e+19, "conduction_bottom_at": "L", "distance_to_the_next_conduction_band_eV": 0.79, "hole_mass_mₑ": 1.7, "hole_masses_by_direction_mₑ": {"in the ab plane": 4.0, "along c": 0.76}, "hole_density_of_states_mass_mₑ": 6.4, "effective_density_of_valence_states_at_300_K_per_cm3": 4e+20, "valence_top_at": "L", "distance_to_the_next_valence_band_eV": 0.0}, "ground_state": {"method": "r²SCAN", "program": "dft", "energy_above_hull_meV_per_atom": 14, "magnetic_order": "none"}, "notes_on_the_results": {"notes": ["With spin–orbit coupling the valence top is at A, so the holes' masses may differ from these."]}, "run_times": {"this_property": ["r²SCAN single point with band energies (10 atoms, 80 k-points, bands at 52 k-points): 11 s on 4 vCPUs (Intel Xeon).", "r²SCAN single point with band energies, 4 runs (10 atoms, 80 k-points): from 5 s (bands at 251 k-points) to 8 s (bands at 160 k-points) on 16 vCPUs, summing to 23 s.", "BoltzTraP2, band interpolation and Boltzmann transport (10 atoms, 4 bands, 427 irreducible k-points): 8 s on 4 vCPUs (AMD EPYC).", "Together these used 7.4 vCPU-minutes."]}}